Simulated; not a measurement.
{"formula": "TiO(IO3)2", "space_group": "Cmc2_1", "property": "lattice thermal conductivity", "of": {"temperature_K": 600}, "method": {"name": "the phonons' Boltzmann equation with three-phonon, four-phonon and isotope scattering, and wave-like tunnelling between branches, on forces from r²SCAN+rVV10", "program": "The DFT code, phono3py 4.13 and FourPhonon 1.3, with our own scripts for the force constants", "known_error": "Our test against measurement left out runs that failed such a check."}, "notes": ["The crystal is taken as perfectly ordered, and any mixing of its elements on one kind of site, as in a solid solution, would usually lower the conductivity, and greatly if their masses differ widely.", "An element's sites are numbered in the order in which the structure lists them.", "Wavevectors q are in the reciprocal axes of the conventional cell.", "The values leave out spin–orbit coupling.", "The remaining notes are on the crystal's structure and ground state.", "The gap in r²SCAN+rVV10 is typically 20 to 30% too narrow, by our tests."], "caution": "Some of these results are doubtful; see the notes after them.", "values": {"conductivity_W_per_m_K": null}, "structure": {"cell": {"a": 10.173, "b": 8.062, "c": 7.186}, "sites": [["Ti", "4a", 0, 0.0054, 0], ["I", "8b", 0.2416, 0.3062, 0.2344], ["O", "4a", 0, 0.0752, 0.2328], ["O", "8b", 0.1369, 0.1678, 0.5429], ["O", "8b", 0.1378, 0.1701, 0.9266], ["O", "8b", 0.1695, 0.4918, 0.7356]], "relaxed_in": "r²SCAN+rVV10", "starting_structure": "a calculated one from the Materials Project"}, "ground_state": {"method": "r²SCAN+rVV10", "program": "dft", "energy_above_hull_meV_per_atom": 8, "magnetic_order": "none"}, "notes_on_the_results": {"notes": ["The conductivity isn't settled, since much of the heat would pass by tunnelling between modes, which this method overestimates in a crystal of weakly bound layers, chains or molecules.", "The solution itself came to 1.71 W/(m K), as a mean over directions. That and the figures below may be far off, and count as no values. The force constants were fitted to the forces in 70 randomly displaced supercells, with Born charges found by perturbation theory with r²SCAN.", "By direction, the solution came to 1.38 W/(m K) along a, 1.84 along b and 1.92 along c. The lowest isn't settled, since much of it is tunnelling between modes, which this method overestimates across weakly bound layers or chains. The middle principal value, 1.84, may be too high, since 29% of it is tunnelling between modes, which this method overestimates across weakly bound chains or molecules.", "The heat capacity is 2.59 MJ/(m³ K). In displacements as large as classical thermal motion's, the cubic forces are 23% of the harmonic ones. The strongest bonds set that figure, which says little of a loosely held atom. Over all the modes, most of which carry little heat, the phonons' widths are on average 5.7% of their frequencies. Four-phonon collisions make 25% of the scattering of those that carry the heat.", "Half of the heat is carried by phonons below 57 cm⁻¹, and nine tenths below 578, in a spectrum that reaches 878 and whose widest gap runs from 491 to 541. Half is carried by free paths of over 4.7 nm, in modes that hold 2.0% of the heat capacity. Half is carried by phonons that are faster than 2.5 km/s, and half by those that live longer than 1.9 ps. These medians follow whichever modes still carry the heat, so more scattering can raise them.", "By frequency, in steps of 100 cm⁻¹ from zero, the shares of the heat are 69, 8, 5, 4, 3, 3 and 3%, with 4% above 700. By branch, counted from the lowest at each wavevector, the first 6 carry 18, 26, 16, 4, 4 and 1%, and the other 54 together 31%.", "These are the 8 modes with the largest shares of the heat on this mesh of 350 wavevectors, each with its number of equivalent wavevectors, its frequency, speed and lifetime, and their joint share: branch 2 at q = (1/5, 0, 0), ×2, 21 cm⁻¹, 3.1 km/s, 32 ps, 3.6%; branch 2 at q = (0, 0, 1/7), ×2, 20 cm⁻¹, 2.9 km/s, 25 ps, 2.5%; branch 3 at q = (1/5, 1/5, 1/7), ×8, 50 cm⁻¹, 3.4 km/s, 4.9 ps, 2.3%; branch 2 at q = (1/5, 0, 1/7), ×4, 30 cm⁻¹, 3.1 km/s, 10 ps, 2.1%; branch 3 at q = (1/5, 0, 0), ×2, 29 cm⁻¹, 4.2 km/s, 9.6 ps, 1.9%; branch 1 at q = (1/5, 1/5, 1/7), ×8, 33 cm⁻¹, 2.6 km/s, 5.9 ps, 1.7%; branch 2 at q = (1/5, 1/5, 1/7), ×8, 39 cm⁻¹, 2.7 km/s, 4.8 ps, 1.4%; branch 3 at q = (0, 1/5, 0), ×2, 32 cm⁻¹, 3.7 km/s, 6.6 ps, 1.4%. The modes nearest Γ also stand for the longer waves that the mesh misses, so their shares, and those of the lowest frequencies, depend on the mesh. The four-phonon rates are sampled at random, so the lifetime and share of a mode that is scattered mostly that way can be far off.", "It would be 34% higher without four-phonon scattering, the same with one isotope of each element, and 2% lower by relaxation times, which treat every collision as resisting the flow. Tunnelling between modes gives 32% of it, or 0.55 W/(m K), which is left out of the shares of the heat above. Our own correction for the longest sound waves, which phono3py's mesh samples poorly, gives 7% of the conductivity. In grains of 100 nm, whose walls scatter every phonon, it is 1.59 W/(m K), or 93% as much. That includes 0.55 W/(m K) of tunnelling, which was calculated again with the walls' scattering added to the modes' widths. Of the heat in those grains, tunnelling aside, half is carried below 62 cm⁻¹ and nine tenths below 579, and the lowest three branches carry 55%. Tunnelling isn't calculated again for the mean values without four-phonon scattering and with one isotope of each element, but is held at 0.55 W/(m K).", "By the fitted force constants, the lowest optical mode at Γ is 60 cm⁻¹, moving the atoms mostly along b, with 75% of its kinetic energy on I and 24% on O (24% on O4); and the lowest mode of the waves that double the cell, at q = (1, 0, 1/2), is 10 cm⁻¹, moving the atoms mostly along b, with 75% of its kinetic energy on I and 25% on O (20% on O4). Under 40 cm⁻¹ the fit can be off by tens of cm⁻¹, and can hide a weak instability. A mode can be low because its atoms are heavy, so these shares needn't show which atom is held most loosely.", "At 600 K its phonons are strongly damped. Heat then also shifts their frequencies, which is left out, and can change the value by a third or more.", "A separate calculation of its harmonic spectrum, by frozen waves, found no imaginary mode at its own wavevectors."]}, "run_times": {"this_property": ["Drawing of randomly displaced supercells: 2 s on 4 vCPUs (AMD EPYC).", "r²SCAN+rVV10 single point, 74 runs: from 8 s (60 atoms, 4 k-points) to 29 s (100 atoms, 2×2×2 k-mesh) on 16 vCPUs (AMD EPYC), summing to 19 min.", "r²SCAN DFPT permittivity and Born charges with their ground state (20 atoms, 60 k-points, further k-points of its own for the field's response): 39 s on 16 vCPUs (AMD EPYC).", "phono3py and FourPhonon, phonon Boltzmann transport with three-phonon scattering and randomly sampled four-phonon processes, after a fit of force constants to given forces (20 atoms, 350 three-phonon q-points): 4.5 min on 16 vCPUs (AMD EPYC).", "Together these used 6.5 vCPU-hours."]}}